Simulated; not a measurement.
{"formula": "Zn2Ni3O8", "space_group": "P6_3mc", "property": "surface energy and band edges", "of": {"face": "(1 0 -1 0)", "termination": "2 O, with Zn2NiO at 0.91 Å beneath it as cut"}, "method": {"name": "r²SCAN+U (U = 2.4 eV on Ni) on a slab, with HSE06 for the band edges that are marked so", "program": "dft", "known_error": "In our tests on ten faces, ionisation energies were on average 0.4 eV off in HSE06 and 0.8 in r²SCAN, and up to 1.1 and 1.7 too low (MgO), and seven faces' affinities 0.3 and 0.4 eV off on average, and up to 0.9 and 1.2; the surface energy is untested. No slab in those tests had a U."}, "notes": ["The slab has no spin, so any moment that Ni would take up at the face is left out.", "The band edges given are the crystal's own.", "The surface stress is rough: in our test on one face of a metal, it went from 0.8 to 1.9 N/m with the mesh and the thickness.", "The cut isn't flat, but goes round some atoms.", "The cut breaks 11.7 Ni–O (1.89 to 1.91 Å) and 11.7 Zn–O (1.99 to 2.13 Å) bonds per nm², for the two new faces together.", "With a U, the d or f electrons at a face may have several states, and no other was sought.", "The slab is bare and stoichiometric. A learned potential (PET-OMat) chose its cut and starting positions, from which r²SCAN+U relaxed it, with its middle held. A reconstruction may have been missed.", "The remaining notes are on the crystal's structure and ground state.", "In a compound of low-spin Fe, Co or Ni without moments, the gap in r²SCAN+U can be too wide as well as too narrow."], "caution": "Some of these results are doubtful; see the notes after them.", "structure": {"cell": {"a": 5.658, "c": 9.08}, "sites": [["Zn", "2b", "1/3", "2/3", 0], ["Zn", "2b", "1/3", "2/3", 0.384], ["Ni", "6c", 0.1647, 0.8353, 0.6728], ["O", "2a", 0, 0, 0.0706], ["O", "2b", "1/3", "2/3", 0.7782], ["O", "6c", 0.1554, 0.8446, 0.2786], ["O", "6c", 0.4813, 0.5187, 0.5554]], "relaxed_in": "r²SCAN+U (U = 2.4 eV on Ni)", "starting_structure": "a calculated one from the Alexandria database", "slab": {"atoms": 130, "thickness_A": 24.5, "surface_cell": {"a": 5.66, "b": 9.08, "gamma": 90.0}}}, "values": {"surface_energy_J_per_m2": 2.0, "ionisation_energy_eV": 7.17, "electron_affinity_eV": 6.55, "ionisation_energy_hse06_eV": 8.4, "electron_affinity_hse06_eV": 6.56, "work_function_eV": 6.6, "gap_at_face_eV": 0.0, "tensile_surface_stress_averaged_over_directions_N_per_m": 0.0, "outer_atoms_move_out_from_slab_middle_A": {"O": 0.01}}, "ground_state": {"method": "r²SCAN+U", "program": "dft", "energy_above_hull_meV_per_atom": 104, "magnetic_order": "none"}, "notes_on_the_results": {"notes": ["The face has states of its own at the Fermi level. Moments or a larger reconstruction could open a gap and lower the energy.", "The band edges in HSE06 rest on its gap for the crystal, of 1.84 eV. If this gap lies between the filled and the empty d levels of Ni, HSE06 may overstate it, since in pyrite it sets such levels over 1 eV farther apart than GW does (Zhang and Jiang, 2021, Front. Chem. 9, 747972).", "HSE06 was run on a mesh that is coarse for a slab with no gap, so its band edges are less sure.", "Another cut of this face gives 1.72 J/m².", "The remaining notes are on the crystal's structure and ground state.", "Another structure of this formula, one from the Materials Project in space group C2/m, lies 22 meV per atom below the crystal."]}, "run_times": {"this_property": ["The learned potential PET-OMat, first guess at the structure, which DFT may not use (26 atoms): 10 s on 4 vCPUs (AMD EPYC).", "The learned potential PET-OMat, screening and relaxations of candidate slabs, 8 runs: from 10 s (at most 128 atoms) to 5.7 min (at most 200 atoms, 5 faces) on 16 vCPUs, summing to 21 min.", "r²SCAN+U single point, 28 runs: from 19 s (26 atoms, 800 k-points) to 22 min (156 atoms, 40 k-points, cell with vacuum) on 16 vCPUs, summing to 2.4 h.", "r²SCAN+U single point, 3 runs (26 atoms): from 36 s (100 k-points) to 3.0 min (165 k-points) on 4 vCPUs (Intel Xeon), summing to 5.8 min.", "r²SCAN+U single point, 2 runs (234 atoms, 30 k-points, cell with vacuum): 16 min each on 32 vCPUs (Intel Xeon).", "r²SCAN+U relaxation in a fixed cell, 6 runs (cell with vacuum): from 66 s (78 atoms, 12 k-points, 12 steps) to 4.8 min (130 atoms, 28 k-points, 4 steps) on 16 vCPUs, summing to 16 min.", "r²SCAN+U single point with band energies, 2 runs (130 atoms, 60 k-points, bands at 18 k-points, cell with vacuum): 5.1 to 8.2 min each on 16 vCPUs.", "r²SCAN+U single point with band energies, 2 runs (26 atoms, bands at 1 k-point): 28 s (75 k-points) and 37 s (100 k-points) on 4 vCPUs (Intel Xeon).", "HSE06 single point with band energies (26 atoms, 75 k-points, bands at 1 k-point): 32 s on 16 vCPUs (AMD EPYC).", "HSE06 single point, 2 runs (78 atoms, 12 k-points, cell with vacuum): 4.2 to 4.4 min each on 16 vCPUs (AMD EPYC).", "Together these used 71 vCPU-hours.", "These runs were for 10 cuts of its faces together."]}}